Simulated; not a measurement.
{"material": "amorphous Dy₀.₈Zr₀.₂O₁.₆ on GaN", "family": "amorphous insulators on GaN and silicon carbide", "design": {"channel": "GaN", "host": "Dy", "guest": "Zr", "share": 0.2, "nitrogen": 0}, "what": "one cell of amorphous Dy₀.₈Zr₀.₂O₁.₆", "formula": "Dy32Zr8O64", "method": "Quenched from the melt with the learned potential PET-MAD, which also gave the vibrations, and relaxed with its cell in r²SCAN (our DFT code). The gap with vibrations is from one snapshot, so its difference from the gap at rest is noisy. A gap is at Γ. It passes over one filled level for every 20 anions, and up to as many empty ones that are spread over fewer than ten atoms. The optical permittivity is from r²SCAN in VASP.", "check_against_measurements": {"summary": "Barriers for holes were compared with 18 photoemission values from three groups, mostly of simple oxides on GaN. A change of insulator within one group's values was 0.63 eV off, against 1.03 eV for predicting no change, but among the metal oxides alone it was hardly better than predicting no change. Barriers for electrons failed the same check (1.6 eV off, no better than no change), and oxynitrides, the interface's own dipole and the other properties are unchecked.", "properties": {"barrier for holes": {"bar": "missed, with an error in a change of 0.63 eV, where 0.5 was allowed and predicting no change gives 1.03", "least_change_taken_as_resolved": "0.65 eV"}}, "failed": {"barrier for electrons": "an error in a change of 1.63 eV, against a bar of 0.50 and 1.60 for predicting no change"}}, "known_limit": "Against 12 measured cases on GaN and SiC, ten of this method's conduction edges were within about 0.8 eV, as often high as low. MgO's was about 3 eV too low, and that of an oxide of Al and Ti 1.5 eV too high. So a change in the barrier for electrons between insulators was no better than predicting none. Where our DFT code holds a lanthanide's 4f shell in the core, it uses pslibrary's PAW files with an added f projector. That projector was set by agreement with VASP, so a repeat in VASP isn't wholly independent.", "caveats": ["The learned potential treated Dy as Y. DFT has Dy with its 4f shell in the core, so the edges leave out any 4f levels.", "By our own rule, a cell is partly crystallised if its cations' strongest Bragg peak is over half a perfect crystal's. Glassy ones have 0.15 to 0.4 of it, and some lie between.", "The hybrid's gaps of these glasses can miss those of real films by about 2 eV either way. Silica's is 9.9 eV against a measured 8.9 (Afanas'ev and Stesmans, 2000), and MgO's barriers on GaN are 2.3 eV for holes and 0.1 for electrons, against a measured 1.2 and 2.8 (Supardan and colleagues, 2019)."], "quench_ps": 13.8, "partly_crystallised": false, "density_g_cm3": 7.894, "optical_permittivity_zz": 4.061, "gap_ev": {"r2scan": 4.339, "hse06": 5.366, "dielectric_dependent_pbe0": 6.07, "dielectric_dependent_pbe0_with_vibrations": 5.886}, "cations": {"Dy": {"anions_around": 6.562, "median_bond_angstrom": 2.295}, "Zr": {"anions_around": 6.5, "median_bond_angstrom": 2.122}}, "largest_force_left_ev_angstrom": 0.039, "structure_from_learned_potential": {"lattice_angstrom": [[11.412, 0.0, 0.0], [0.0, 11.412, 0.0], [0.0, 0.0, 11.412]], "sites_fractional": [["Dy", 0.3795, 0.5417, 0.2155], ["Dy", 0.1129, 0.4125, 0.728], ["O", 0.9517, 0.9573, 0.7943], ["Zr", 0.3079, 0.8828, 0.6157], ["O", 0.0399, 0.8185, 0.2225], ["O", 0.2043, 0.0212, 0.5381], ["O", 0.2323, 0.6924, 0.9345], ["Dy", 0.1067, 0.6535, 0.5728], ["O", 0.6617, 0.2857, 0.6187], ["Zr", 0.5797, 0.9027, 0.4893], ["Dy", 0.5813, 0.3328, 0.2313], ["O", 0.7003, 0.5212, 0.5595], ["Zr", 0.6364, 0.4404, 0.717], ["Dy", 0.2204, 0.1485, 0.6813], ["Dy", 0.3768, 0.3389, 0.9451], ["Dy", 0.6428, 0.7735, 0.2229], ["O", 0.9202, 0.6978, 0.6625], ["O", 0.3916, 0.2076, 0.5554], ["O", 0.2168, 0.2801, 0.353], ["O", 0.051, 0.2252, 0.7666], ["O", 0.9966, 0.6919, 0.9356], ["Dy", 0.0438, 0.3667, 0.4507], ["Dy", 0.8414, 0.8711, 0.6643], ["O", 0.4831, 0.9485, 0.6597], ["Dy", 0.3355, 0.6151, 0.7639], ["O", 0.6813, 0.0286, 0.5595], ["O", 0.7079, 0.0829, 0.0917], ["Dy", 0.0323, 0.2555, 0.9484], ["Zr", 0.1026, 0.6542, 0.2868], ["O", 0.2137, 0.9904, 0.2819], ["O", 0.7281, 0.8587, 0.8146], ["O", 0.4725, 0.4227, 0.098], ["O", 0.2335, 0.2266, 0.0009], ["O", 0.4774, 0.1665, 0.2851], ["Dy", 0.8109, 0.0721, 0.4198], ["O", 0.383, 0.1918, 0.7994], ["Dy", 0.5345, 0.6102, 0.5044], ["Dy", 0.383, 0.777, 0.0266], ["O", 0.9978, 0.4867, 0.6037], ["O", 0.4727, 0.662, 0.8941], ["O", 0.8924, 0.2386, 0.5169], ["O", 0.8116, 0.6858, 0.2587], ["Dy", 0.7503, 0.3607, 0.4567], ["Dy", 0.3452, 0.8387, 0.3167], ["O", 0.4631, 0.9044, 0.9152], ["O", 0.7514, 0.8362, 0.075], ["O", 0.9255, 0.9627, 0.5225], ["Dy", 0.6046, 0.55, 0.9884], ["O", 0.2236, 0.7925, 0.4652], ["O", 0.561, 0.3834, 0.8743], ["O", 0.9709, 0.9064, 0.0252], ["O", 0.4364, 0.4807, 0.3844], ["O", 0.0165, 0.5924, 0.1469], ["Dy", 0.3339, 0.3943, 0.5221], ["O", 0.2188, 0.9298, 0.0199], ["Dy", 0.8377, 0.486, 0.1941], ["Dy", 0.6682, 0.234, 0.9554], ["O", 0.6786, 0.5928, 0.8035], ["O", 0.4346, 0.7323, 0.6306], ["O", 0.2375, 0.5257, 0.6303], ["Dy", 0.5573, 0.8032, 0.7842], ["O", 0.4632, 0.9059, 0.1678], ["O", 0.9779, 0.3414, 0.1757], ["Dy", 0.1035, 0.8554, 0.8625], ["O", 0.0196, 0.4529, 0.9028], ["O", 0.0047, 0.7219, 0.4244], ["O", 0.0534, 0.1378, 0.1036], ["O", 0.5126, 0.6613, 0.1301], ["O", 0.2251, 0.466, 0.1153], ["Dy", 0.8652, 0.1814, 0.1653], ["Dy", 0.1629, 0.2923, 0.1769], ["Dy", 0.3212, 0.1221, 0.3994], ["Zr", 0.5566, 0.0535, 0.1786], ["O", 0.7345, 0.2223, 0.3143], ["O", 0.7219, 0.3518, 0.0994], ["O", 0.2513, 0.4652, 0.8676], ["O", 0.2626, 0.6989, 0.2091], ["O", 0.4121, 0.9545, 0.4504], ["O", 0.8639, 0.1807, 0.9558], ["O", 0.2007, 0.7617, 0.7052], ["O", 0.8954, 0.4729, 0.3851], ["O", 0.6887, 0.7684, 0.5388], ["Dy", 0.0667, 0.9217, 0.4137], ["Dy", 0.3501, 0.0545, 0.933], ["Dy", 0.5411, 0.1376, 0.6717], ["Zr", 0.0936, 0.9733, 0.1417], ["O", 0.472, 0.483, 0.6463], ["O", 0.7952, 0.5951, 0.0269], ["O", 0.6715, 0.4712, 0.3117], ["O", 0.5129, 0.7517, 0.3733], ["O", 0.8034, 0.3846, 0.785], ["O", 0.4937, 0.1594, 0.0366], ["Dy", 0.8455, 0.2138, 0.7116], ["Dy", 0.8692, 0.5775, 0.8288], ["O", 0.1718, 0.305, 0.5831], ["O", 0.1568, 0.5276, 0.394], ["Dy", 0.8368, 0.6387, 0.4738], ["Zr", 0.1311, 0.5618, 0.9923], ["Dy", 0.8077, 0.9779, 0.9363], ["Zr", 0.8999, 0.7463, 0.0945], ["O", 0.6934, 0.1227, 0.8017], ["O", 0.9504, 0.0415, 0.2865], ["O", 0.6515, 0.9551, 0.3257], ["O", 0.2487, 0.9771, 0.771]]}, "structure_after_r2scan": {"lattice_angstrom": [[11.22, 0.546, 0.33], [0.546, 11.451, 0.01], [0.33, 0.01, 11.422]], "sites_fractional": [["Dy", 0.3468, 0.5242, 0.2221], ["Dy", 0.1021, 0.4289, 0.7202], ["O", 0.9431, 0.9711, 0.786], ["Zr", 0.3111, 0.8839, 0.6213], ["O", 0.0284, 0.8205, 0.2171], ["O", 0.1998, 0.0379, 0.5428], ["O", 0.2251, 0.6914, 0.9366], ["Dy", 0.1158, 0.6764, 0.5774], ["O", 0.6762, 0.2709, 0.6064], ["Zr", 0.5759, 0.8799, 0.4923], ["Dy", 0.5822, 0.3346, 0.2457], ["O", 0.7185, 0.5096, 0.5665], ["Zr", 0.6543, 0.4258, 0.7199], ["Dy", 0.2337, 0.159, 0.6825], ["Dy", 0.3693, 0.3357, 0.9472], ["Dy", 0.6329, 0.7556, 0.2073], ["O", 0.9294, 0.719, 0.6732], ["O", 0.4047, 0.1953, 0.5481], ["O", 0.2086, 0.2651, 0.3342], ["O", 0.0552, 0.2374, 0.7599], ["O", 0.9872, 0.7161, 0.9468], ["Dy", 0.0689, 0.3777, 0.4448], ["Dy", 0.8256, 0.8904, 0.6633], ["O", 0.4819, 0.9428, 0.6638], ["Dy", 0.3399, 0.6116, 0.7611], ["O", 0.6755, 0.0051, 0.5561], ["O", 0.7034, 0.1068, 0.0973], ["Dy", 0.014, 0.274, 0.9419], ["Zr", 0.0797, 0.6587, 0.2878], ["O", 0.2119, 0.983, 0.2869], ["O", 0.7443, 0.8239, 0.8302], ["O", 0.4655, 0.4042, 0.1042], ["O", 0.2189, 0.2294, 0.9788], ["O", 0.4853, 0.1594, 0.2774], ["Dy", 0.7803, 0.0492, 0.3974], ["O", 0.3908, 0.188, 0.7941], ["Dy", 0.555, 0.5772, 0.4792], ["Dy", 0.372, 0.7702, 0.0289], ["O", 0.0032, 0.5156, 0.5851], ["O", 0.4689, 0.653, 0.8938], ["O", 0.9359, 0.2651, 0.5266], ["O", 0.8162, 0.6975, 0.2634], ["Dy", 0.7796, 0.3531, 0.4573], ["Dy", 0.3469, 0.8241, 0.32], ["O", 0.466, 0.8888, 0.916], ["O", 0.7394, 0.8669, 0.0906], ["O", 0.9115, 0.0117, 0.5395], ["Dy", 0.5955, 0.5324, 0.9986], ["O", 0.2209, 0.807, 0.4792], ["O", 0.552, 0.3807, 0.8696], ["O", 0.9663, 0.928, 0.0317], ["O", 0.4451, 0.4533, 0.3752], ["O", 0.0097, 0.5974, 0.142], ["Dy", 0.3598, 0.3892, 0.536], ["O", 0.2196, 0.9274, 0.0182], ["Dy", 0.8335, 0.5008, 0.193], ["Dy", 0.681, 0.2413, 0.9438], ["O", 0.6822, 0.5762, 0.8081], ["O", 0.4393, 0.7295, 0.63], ["O", 0.2411, 0.533, 0.6265], ["Dy", 0.5645, 0.7813, 0.7807], ["O", 0.4634, 0.8932, 0.1715], ["O", 0.9672, 0.3478, 0.1419], ["Dy", 0.1026, 0.8685, 0.8685], ["O", 0.9994, 0.4795, 0.8925], ["O", 0.0004, 0.7422, 0.4342], ["O", 0.0581, 0.1382, 0.1032], ["O", 0.4901, 0.644, 0.1399], ["O", 0.2217, 0.4546, 0.0953], ["Dy", 0.8661, 0.1847, 0.1605], ["Dy", 0.1549, 0.2865, 0.1604], ["Dy", 0.3268, 0.1177, 0.3972], ["Zr", 0.5505, 0.0444, 0.1575], ["O", 0.7424, 0.2245, 0.323], ["O", 0.7153, 0.3674, 0.0962], ["O", 0.2431, 0.4653, 0.8545], ["O", 0.2476, 0.7022, 0.216], ["O", 0.4051, 0.9396, 0.4542], ["O", 0.8709, 0.1692, 0.9602], ["O", 0.2022, 0.7682, 0.7138], ["O", 0.9137, 0.4823, 0.3725], ["O", 0.6969, 0.7619, 0.5684], ["Dy", 0.0711, 0.9509, 0.4341], ["Dy", 0.3468, 0.0487, 0.9245], ["Dy", 0.5542, 0.1295, 0.6708], ["Zr", 0.0916, 0.9731, 0.1502], ["O", 0.4851, 0.4762, 0.6406], ["O", 0.7593, 0.624, 0.047], ["O", 0.6745, 0.4778, 0.3272], ["O", 0.5256, 0.7375, 0.379], ["O", 0.7919, 0.3312, 0.7977], ["O", 0.4763, 0.141, 0.0271], ["Dy", 0.8816, 0.1753, 0.6934], ["Dy", 0.8497, 0.6439, 0.8459], ["O", 0.1898, 0.3181, 0.5817], ["O", 0.18, 0.5306, 0.3678], ["Dy", 0.8547, 0.6314, 0.5041], ["Zr", 0.1215, 0.5652, 0.9836], ["Dy", 0.8016, 0.9811, 0.9369], ["Zr", 0.8979, 0.7702, 0.1094], ["O", 0.7017, 0.0991, 0.8015], ["O", 0.949, 0.0398, 0.2874], ["O", 0.6485, 0.9361, 0.3303], ["O", 0.2426, 0.9837, 0.7733]]}, "run_times": ["r²SCAN and HSE06 on the channel's crystal in our DFT code (4 atoms): 11 s on 16 vCPUs (Intel Xeon).", "melt, quench and vibrations of the glass with PET-MAD, 6 runs (104 atoms): 1,072 to 2,290 s each on 4 vCPUs (AMD EPYC, Intel Xeon).", "r²SCAN relaxation of the glass in our DFT code, 6 runs (104 atoms): 164 to 837 s each on 16 vCPUs (Intel Xeon).", "levels of the glass in our DFT code, once with HSE06 and twice with dielectric-dependent PBE0, 6 runs (104 atoms): 377 to 529 s each on 16 vCPUs (Intel Xeon).", "melt and quench of the insulator on the channel with PET-MAD, 10 runs (281 atoms): 565 to 1,528 s each on 16 vCPUs (AMD EPYC, Intel Xeon).", "r²SCAN relaxation of the stack in our DFT code, 10 runs (371 atoms): 270 to 709 s each on 16 vCPUs (AMD EPYC, Intel Xeon)."]}